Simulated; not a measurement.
{"formula": "Rb2W2O3(O2)4·3H2O", "space_group": "P-1", "property": "relaxed structure and formation energy", "method": {"name": "r²SCAN", "program": "dft", "known_error": "On oxides and halides in our tests, it missed measured formation enthalpies by 0.07 eV per atom and volumes by 1% on average. Its competing phases and elements may have used any of our builds. Put on one zero, their energies agreed within 0.13 meV per atom in nine of ten, but about one magnetic run in fifty ended in another state."}, "notes": ["The values with spin–orbit coupling rest on a further run, with no atom moved. All the others leave it out.", "The hull is built from a list of measured and predicted phases of these elements, in the same method. Most of those were relaxed by a learned potential and then loosely by DFT, which in a few left the potential's cell as it was.", "In our tests the cohesive energies of 22 transition metals missed by 0.4 eV per atom on average, and a compound carries its elements' errors in proportion.", "The formation energy leaves out zero-point energy, which matters with so much hydrogen.", "A label such as Rb1 counts that element's sites, in the structure's order.", "The formation energy is relative to bcc Rb, bcc W, O₂ molecules and H₂ molecules.", "Our list of phases has no other structure of this formula, so none was compared.", "In a wide-gap oxide of Ti, V, Nb, Ta, Mo or W, the gap in r²SCAN is typically 0 to 15% below the measured edge of absorption, by our tests."], "values": {"formation_energy_eV_per_atom": -1.359, "energy_above_hull_meV_per_atom": 133, "cohesive_energy_eV_per_atom": 4.33, "band_gap_eV": 3.54, "gap_is_direct": false, "least_direct_gap_eV": 3.56, "density_g_per_cm3": 4.34, "volume_Å3_per_atom": 12.26, "magnetic_order": "none", "formation_energy_with_spin_orbit_eV_per_atom": -1.353, "band_gap_with_spin_orbit_eV": 3.47, "least_direct_gap_with_spin_orbit_eV": 3.49, "dimensions_of_bonding": 3, "is_polar": false, "nearest_neighbours_Å": {"O–H": 0.97, "O–O": 1.48, "W–O": 1.71, "Rb–O": 2.83}, "neighbours": {"Rb1": "10 O at 2.83 to 3.42 Å [3 more O at 3.71 to 3.80 Å]", "Rb2": "11 O at 2.85 to 3.42 Å [3 more O at 3.64 to 3.73 Å]", "W1 and W2": "7 O (1 at 1.71 to 1.73, 5 at 1.94 to 2.00 and 1 at 2.35 Å)", "O1, O3, O4 and O13": "1 O at 1.48 Å, 1 W at 1.94 to 2.00 Å (O–O–W 67 to 70°) and 1 Rb at 2.85 to 3.11 Å", "O2": "1 W at 1.71 Å and 2 Rb at 2.95 and 3.00 Å", "O5 and O9": "1 O at 1.48 Å, 1 W at 1.94 to 1.95 Å (O–O–W 67 to 69°) and 2 Rb at 2.83 to 3.08 Å", "O6": "1 W at 1.73 Å and 3 Rb (1 at 2.89, 1 at 3.07 and 1 at 3.17 Å)", "O7": "2 H at 0.97 and 0.98 Å (104° apart), 1 W at 2.35 Å and 1 Rb at 3.40 Å", "O8": "1 O at 1.48 Å, 1 W at 1.97 Å (O–O–W 67°) and 1 Rb at 3.26 Å", "O10": "2 H at 0.98 Å (104° apart), 1 W at 2.35 Å and 1 Rb at 3.01 Å", "O11": "1 O at 1.48 Å, 1 W at 1.94 Å (O–O–W 68°) and 2 Rb at 3.09 and 3.42 Å", "O12": "1 H at 1.78 Å (bonded to another atom), 2 W at 1.94 and 1.97 Å (W–O–W 138°) and 1 Rb at 3.42 Å", "O14": "2 H at 0.97 Å (104° apart) and 1 Rb at 2.95 Å", "H1, H5 and H6": "1 O at 0.97 to 0.98 Å, facing 1 O at 1.78 to 1.87 Å (O–H···O 154 to 165°)", "H2": "1 O at 0.98 Å, facing 1 O at 1.69 Å (O–H···O 172°)", "H3 and H4": "1 O at 0.97 Å, facing 1 O at 2.02 to 2.17 Å (O–H···O 155 to 157°)"}, "shortest_distances_of_other_pairs_Å": {"W–W": 3.65, "Rb–W": 3.78, "Rb–Rb": 3.94}, "lowest_mixture_of_other_formulas": [{"formula": "Rb2W2O7", "space_group": "P2_1/c", "share_of_atoms": 0.458, "formation_energy_eV_per_atom": -2.39, "structure_is_from": "the Materials Project"}, {"formula": "H2O", "space_group": "Cmc2_1", "share_of_atoms": 0.375, "formation_energy_eV_per_atom": -1.045, "structure_is_from": "the Materials Project"}, {"formula": "O2", "space_group": "C2/m", "share_of_atoms": 0.167, "formation_energy_eV_per_atom": -0.028, "structure_is_from": "the Materials Project"}], "energy_above_that_mixture_meV_per_atom": 133}, "structure": {"cell": {"a": 6.384, "b": 8.019, "c": 12.364, "alpha": 104.76, "beta": 92.66, "gamma": 104.47}, "sites": [["Rb", "2i", 0.0967, 0.2635, 0.0397], ["Rb", "2i", 0.2141, 0.2316, 0.3607], ["W", "2i", 0.1852, 0.7014, 0.3739], ["W", "2i", 0.4477, 0.8806, 0.1556], ["O", "2i", 0.0273, 0.163, 0.6533], ["O", "2i", 0.1071, 0.5112, 0.2634], ["O", "2i", 0.1063, 0.2893, 0.5863], ["O", "2i", 0.2157, 0.5952, 0.4965], ["O", "2i", 0.2529, 0.6413, 0.0897], ["O", "2i", 0.2742, 0.012, 0.1462], ["O", "2i", 0.2745, 0.962, 0.5255], ["O", "2i", 0.2783, 0.9396, 0.7701], ["O", "2i", 0.2913, 0.9908, 0.8942], ["O", "2i", 0.3208, 0.3027, 0.8355], ["O", "2i", 0.3749, 0.7152, 0.0063], ["O", "2i", 0.3933, 0.8538, 0.3065], ["O", "2i", 0.4263, 0.6625, 0.4564], ["O", "2i", 0.4217, 0.5937, 0.7456], ["H", "2i", 0.1676, 0.0161, 0.5631], ["H", "2i", 0.2058, 0.2442, 0.7716], ["H", "2i", 0.3313, 0.5118, 0.6782], ["H", "2i", 0.3491, 0.6875, 0.7687], ["H", "2i", 0.3831, 0.4217, 0.8253], ["H", "2i", 0.4034, 0.0049, 0.5818]], "relaxed_in": "r²SCAN", "before_relaxation": {"source": "a calculated one from the Materials Project", "space_group": "P-1", "cell": {"a": 6.542, "b": 8.285, "c": 12.673, "alpha": 106.69, "beta": 92.93, "gamma": 104.7}, "sites": [["Rb", "2i", 0.0986, 0.2625, 0.0391], ["Rb", "2i", 0.216, 0.2425, 0.3607], ["W", "2i", 0.1843, 0.7071, 0.3754], ["W", "2i", 0.4395, 0.875, 0.1576], ["O", "2i", 0.0424, 0.1729, 0.6544], ["O", "2i", 0.1129, 0.5131, 0.2619], ["O", "2i", 0.1135, 0.2995, 0.5903], ["O", "2i", 0.2165, 0.6024, 0.4957], ["O", "2i", 0.2378, 0.6363, 0.0883], ["O", "2i", 0.2653, 0.0058, 0.1509], ["O", "2i", 0.2661, 0.9637, 0.5273], ["O", "2i", 0.2855, 0.9408, 0.7689], ["O", "2i", 0.3052, 0.997, 0.8936], ["O", "2i", 0.3346, 0.3049, 0.8367], ["O", "2i", 0.3562, 0.7074, 0.0055], ["O", "2i", 0.3894, 0.8575, 0.3097], ["O", "2i", 0.4261, 0.6742, 0.4594], ["O", "2i", 0.4267, 0.5945, 0.7516], ["H", "2i", 0.1646, 0.0229, 0.5655], ["H", "2i", 0.2189, 0.2504, 0.7719], ["H", "2i", 0.3269, 0.5086, 0.6874], ["H", "2i", 0.3621, 0.6913, 0.7753], ["H", "2i", 0.3966, 0.4252, 0.8332], ["H", "2i", 0.3975, 0.0069, 0.5822]]}}, "notes_on_the_results": {"notes": ["DFT reaches this structure both by itself and after a learned potential has taken the relaxation's first steps. No distortion of lower symmetry was looked for, except any that an order of spins or orbitals brings, so the crystal may be unstable against one.", "Through its 7 O, each W shares a corner with 1 W. That count leaves out Rb.", "The relaxed crystal is itself among the listed phases, one from the Materials Project, and the Materials Project or the COD lists a sample in its space group.", "No moments survive from a start with parallel spins.", "The band gap is indirect, from the zone-boundary point k = (0.5, 0, −0.5) to the zone-boundary point k = (0, 0, 0.5). The least direct gap lies at the zone-boundary point k = (0, 0.5, 0). Here k is in the reciprocal axes of the conventional cell."]}, "run_times": {"relaxation_and_ground_state": ["The learned potential PET-MAD, first guess at the structure, which DFT may not use (48 atoms): 20 s on 4 vCPUs (Intel Xeon).", "r²SCAN single point, 2 runs (48 atoms): 12 s (18 k-points, spin-polarised) and 18 s (90 k-points) on 16 vCPUs (AMD EPYC).", "r²SCAN single point (48 atoms, 18 k-points, spin-polarised): 4 s on one H100 GPU.", "r²SCAN single point (48 atoms, 18 k-points): 15 s on 4 vCPUs (AMD EPYC 9R45).", "r²SCAN relaxation (48 atoms, 18 k-points, 12 steps): 31 s on 16 vCPUs (AMD EPYC).", "r²SCAN relaxation (48 atoms, 12 k-points, 10 steps): 5 s on one H100 GPU.", "r²SCAN single point with band energies (48 atoms, 18 k-points, bands at 111 k-points): 25 s on 16 vCPUs (AMD EPYC).", "r²SCAN single point with band energies (48 atoms, 18 k-points, bands at 53 k-points): 43 s on 4 vCPUs (AMD EPYC).", "r²SCAN+SOC single point with band energies (48 atoms, 18 k-points, bands at 14 k-points): 45 s on 16 vCPUs (AMD EPYC).", "Together these used 40 vCPU-minutes and 8 s of an H100."]}}